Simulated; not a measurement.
{"formula": "Sr3Ru4Sn4", "space_group": "I-43m", "property": "relaxed structure and formation energy", "method": {"name": "r²SCAN", "program": "dft", "known_error": "On alloys and other crystals with few anions or none in our tests, it missed measured formation enthalpies by 0.05 eV per atom and volumes by 1.5% on average. Its competing phases and elements may have used any of our builds. Put on one zero, their energies agreed within 0.13 meV per atom in nine of ten, but about one magnetic run in fifty ended in another state."}, "notes": ["A learned potential took the relaxation's first steps, and DFT finished it. No distortion of lower symmetry was looked for, except any that an order of spins or orbitals brings, so the crystal may be unstable against one.", "The values with spin–orbit coupling rest on a further run, with no atom moved. All the others leave it out.", "The hull is built from a list of measured and predicted phases of these elements, in the same method. Most of those were relaxed by a learned potential and then loosely by DFT, which in a few left the potential's cell as it was.", "In our tests the cohesive energies of 22 transition metals missed by 0.4 eV per atom on average, and a compound carries its elements' errors in proportion.", "The states at the Fermi level are averaged over about 0.1 eV.", "The formation energy is relative to fcc Sr (ferromagnetic in r²SCAN, unlike the real metal; the moments lower that metal by about 8 meV per Sr atom), hcp Ru and grey Sn.", "Our list of phases has no other structure of this formula, so none was compared.", "r²SCAN puts grey tin, the reference for Sn, about 0.1 eV per atom too far below white tin, the metal (against the real difference in Mehl et al., arXiv:2010.07168). So a metal's formation energy can be about 0.1 eV too high for each Sn atom, as our fit to measured intermetallics also finds, with a wide scatter. That changes its energy above the hull only where elemental Sn is a competing phase."], "structure": {"cell": {"a": 8.117}, "sites": [["Sr", "6b", 0, 0.5, 0.5], ["Ru", "8c", 0.1184, 0.1184, 0.1184], ["Sn", "8c", 0.3044, 0.3044, 0.3044]], "relaxed_in": "r²SCAN", "before_relaxation": {"source": "a calculated one from the Open Quantum Materials Database", "space_group": "I-43m", "cell": {"a": 8.168}, "sites": [["Sr", "6b", 0, 0.5, 0.5], ["Ru", "8c", 0.1189, 0.1189, 0.1189], ["Sn", "8c", 0.3044, 0.3044, 0.3044]]}}, "values": {"formation_energy_eV_per_atom": -0.375, "energy_above_hull_meV_per_atom": 83, "cohesive_energy_eV_per_atom": 4.34, "band_gap_eV": 0.0, "states_at_fermi_level_per_eV_per_atom": 0.67, "unenhanced_sommerfeld_coefficient_mJ_per_K2_per_mol_of_atoms": 1.59, "density_g_per_cm3": 7.09, "volume_Å3_per_atom": 24.31, "magnetic_order": "none", "formation_energy_with_spin_orbit_eV_per_atom": -0.376, "band_gap_with_spin_orbit_eV": 0.0, "states_at_fermi_level_with_spin_orbit_per_eV_per_atom": 0.66, "dimensions_of_bonding": 3, "is_polar": false, "nearest_neighbours_Å": {"Ru–Sn": 2.61, "Sr–Sn": 3.34}, "neighbours": {"Sr": "8 Sn (4 at 3.34 and 4 at 3.84 Å), 4 Ru at 3.38 Å and 4 Sr at 4.06 Å", "Ru": "4 Sn (1 at 2.61 and 3 at 2.70 Å), 3 Ru at 2.72 Å and 3 Sr at 3.38 Å", "Sn": "4 Ru (1 at 2.61 and 3 at 2.70 Å) and 6 Sr (3 at 3.34 and 3 at 3.84 Å)"}, "lowest_mixture_of_other_formulas": [{"formula": "SrSn", "space_group": "Cmcm", "share_of_atoms": 0.509, "formation_energy_eV_per_atom": -0.795, "structure_is_from": "the Materials Project"}, {"formula": "Ru", "share_of_atoms": 0.291}, {"formula": "SrRu4Sn6", "space_group": "I-42m", "share_of_atoms": 0.2, "formation_energy_eV_per_atom": -0.266, "structure_is_from": "OQMD"}], "energy_above_that_mixture_meV_per_atom": 83}, "notes_on_the_results": {"notes": ["No lower state came from starting with parallel or opposed spins."]}, "run_times": {"relaxation_and_ground_state": ["The learned potential PET-MAD, first guess at the structure, which DFT may not use (11 atoms): 11 s on 4 vCPUs (Intel Xeon).", "r²SCAN single point, 10 runs: from 7 s (11 atoms, 108 k-points, light settings) to 33 s (11 atoms, 5×5×5 k-mesh, spin-polarised, light settings) on 4 vCPUs (AMD EPYC), summing to 2.1 min.", "r²SCAN single point, 2 runs (22 atoms, spin-polarised, light settings): 13 s (54 k-points) and 24 s (108 k-points) on 16 vCPUs (AMD EPYC).", "r²SCAN relaxation (11 atoms, 6×6×6 k-mesh, 3 steps): 9 s on 16 vCPUs (AMD EPYC).", "r²SCAN single point with band energies (11 atoms, 6×6×6 k-mesh, bands at 50 k-points): 16 s on 4 vCPUs (AMD EPYC).", "r²SCAN single point with density of states (11 atoms, 4×4×4 k-mesh, 8×8×8 k-mesh for the density of states): 10 s on 4 vCPUs (AMD EPYC).", "r²SCAN+SOC single point with density of states (11 atoms, 4×4×4 k-mesh, 8×8×8 k-mesh for the density of states): 19 s on 16 vCPUs (AMD EPYC).", "Together these used 28 vCPU-minutes."]}}